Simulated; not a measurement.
{"formula": "NbVB4", "space_group": "Immm", "property": "Bader charges", "method": {"name": "r²SCAN, with Bader's analysis of the density", "program": "our DFT code", "known_error": "In our tests on over 100 crystals, our DFT code's and VASP's mean charges of an element differed by 0.01 e in the median, and by about 0.3 e at most, in perchlorates, where our DFT code's match a calculation with all the electrons."}, "notes": ["A Bader charge is not an oxidation state: in a salt it's usually smaller, and in an alloy it also counts how the atoms share the space.", "Our own script averages the atoms' charges, and gives any maximum of the density on a bond between two like atoms of a non-metal or metalloid to those atoms.", "Electrons between the atoms, as in an electride, count as an atom's unless the density has a maximum there.", "The remaining notes are on the crystal's structure and ground state.", "r²SCAN can give a metal moments that are too large, or that the real one lacks, and can choose the wrong order."], "caution": "The crystal's structure or ground state is in some doubt; see the notes after the results.", "values": {"mean_charges_e": {"Nb": 1.47, "V": 1.28, "B": -0.69}, "mean_basin_volumes_Å3": {"Nb": 10.9, "V": 8.6, "B": 8.0}}, "structure": {"cell": {"a": 3.047, "b": 5.277, "c": 6.432}, "sites": [["Nb", "2a", 0, 0, 0], ["V", "2c", 0.5, 0.5, 0], ["B", "8l", 0, 0.3335, 0.2471]], "relaxed_in": "r²SCAN", "starting_structure": "a calculated one from the Alexandria database"}, "ground_state": {"method": "r²SCAN", "program": "our DFT code", "energy_above_hull_meV_per_atom": 36, "magnetic_order": "antiferromagnetic"}, "notes_on_the_results": {"notes": ["The remaining notes are on the crystal's structure and ground state.", "Another structure of this formula, one from the Materials Project in space group P6/mmm, lies 21 meV per atom below the crystal."]}, "run_times": {"this_property": ["Our DFT code, r²SCAN single point with Bader charges (12 atoms, 1,024 k-points, spin-polarised): 49 s on 16 vCPUs (AMD EPYC)."]}}